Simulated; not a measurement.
{"material": "amorphous B₀.₅La₀.₅O₀.₉₁N₀.₃₉ on GaN", "family": "amorphous insulators on GaN and silicon carbide", "design": {"channel": "GaN", "host": "B", "guest": "La", "share": 0.5, "nitrogen": 0.3}, "what": "one cell of amorphous B₀.₅La₀.₅O₀.₉₁N₀.₃₉", "formula": "La23B23N18O42", "method": "Quenched from the melt with the learned potential PET-MAD, which also gave the vibrations, and relaxed with its cell in r²SCAN (our DFT code). The gap with vibrations is from one snapshot, so its difference from the gap at rest is noisy. A gap is at Γ. It passes over one filled level for every 20 anions, and up to as many empty ones that are spread over fewer than ten atoms. The optical permittivity is from r²SCAN in VASP.", "check_against_measurements": {"summary": "Barriers for holes were compared with 18 photoemission values from three groups, mostly of simple oxides on GaN. A change of insulator within one group's values was 0.63 eV off, against 1.03 eV for predicting no change, but among the metal oxides alone it was hardly better than predicting no change. Barriers for electrons failed the same check (1.6 eV off, no better than no change), and oxynitrides, the interface's own dipole and the other properties are unchecked.", "properties": {"barrier for holes": {"bar": "missed, with an error in a change of 0.63 eV, where 0.5 was allowed and predicting no change gives 1.03", "least_change_taken_as_resolved": "0.65 eV"}}, "failed": {"barrier for electrons": "an error in a change of 1.63 eV, against a bar of 0.50 and 1.60 for predicting no change"}}, "known_limit": "Against 12 measured cases on GaN and SiC, ten of this method's conduction edges were within about 0.8 eV, as often high as low. MgO's was about 3 eV too low, and that of an oxide of Al and Ti 1.5 eV too high. So a change in the barrier for electrons between insulators was no better than predicting none.", "caveats": ["By our own rule, a cell is partly crystallised if its cations' strongest Bragg peak is over half a perfect crystal's. Glassy ones have 0.15 to 0.4 of it, and some lie between.", "The hybrid's gaps of these glasses can miss those of real films by about 2 eV either way. Silica's is 9.9 eV against a measured 8.9 (Afanas'ev and Stesmans, 2000), and MgO's barriers on GaN are 2.3 eV for holes and 0.1 for electrons, against a measured 1.2 and 2.8 (Supardan and colleagues, 2019)."], "quench_ps": 14.1, "partly_crystallised": false, "density_g_cm3": 4.912, "optical_permittivity_zz": 3.99, "gap_ev": {"r2scan": 3.576, "hse06": 4.482, "dielectric_dependent_pbe0": 5.226, "dielectric_dependent_pbe0_with_vibrations": 5.159}, "cations": {"B": {"anions_around": 2.913, "median_bond_angstrom": 1.409}, "La": {"anions_around": 7.087, "median_bond_angstrom": 2.529}}, "largest_force_left_ev_angstrom": 0.041, "structure_from_learned_potential": {"lattice_angstrom": [[11.374, 0.0, 0.0], [0.0, 11.374, 0.0], [0.0, 0.0, 11.374]], "sites_fractional": [["O", 0.2716, 0.6622, 0.6636], ["La", 0.3319, 0.8263, 0.7734], ["O", 0.5669, 0.5432, 0.8974], ["La", 0.5842, 0.7354, 0.9975], ["O", 0.4318, 0.4231, 0.6282], ["O", 0.7741, 0.6034, 0.4651], ["B", 0.7941, 0.8719, 0.0987], ["B", 0.2467, 0.9409, 0.4489], ["La", 0.7561, 0.7008, 0.2815], ["B", 0.9196, 0.9606, 0.5509], ["B", 0.5867, 0.596, 0.7884], ["B", 0.3222, 0.4398, 0.5791], ["B", 0.649, 0.9417, 0.2497], ["N", 0.1653, 0.6184, 0.2612], ["O", 0.5437, 0.2228, 0.7911], ["O", 0.6687, 0.5459, 0.7125], ["B", 0.2261, 0.4361, 0.0103], ["N", 0.0384, 0.1868, 0.1894], ["O", 0.3378, 0.2261, 0.3921], ["La", 0.3617, 0.9026, 0.1605], ["O", 0.9523, 0.6581, 0.8341], ["O", 0.3568, 0.1747, 0.5917], ["La", 0.3531, 0.2827, 0.7681], ["B", 0.7449, 0.2653, 0.3785], ["O", 0.737, 0.0631, 0.8039], ["O", 0.2237, 0.3976, 0.6387], ["N", 0.8338, 0.3808, 0.0327], ["La", 0.8528, 0.1664, 0.0844], ["O", 0.372, 0.5984, 0.2557], ["La", 0.9465, 0.1056, 0.7611], ["La", 0.1877, 0.1455, 0.0474], ["B", 0.062, 0.6888, 0.2313], ["O", 0.518, 0.1366, 0.4639], ["La", 0.2765, 0.3968, 0.2854], ["O", 0.8344, 0.5092, 0.2091], ["O", 0.9845, 0.1582, 0.3945], ["N", 0.9843, 0.7401, 0.3182], ["O", 0.1911, 0.03, 0.3912], ["B", 0.2085, 0.0678, 0.7877], ["La", 0.9285, 0.4775, 0.4348], ["La", 0.5377, 0.0443, 0.9183], ["N", 0.8968, 0.8475, 0.4874], ["La", 0.6533, 0.3574, 0.9237], ["La", 0.5339, 0.1922, 0.2119], ["O", 0.5848, 0.5624, 0.2893], ["La", 0.0291, 0.8656, 0.9534], ["O", 0.6788, 0.879, 0.8776], ["B", 0.568, 0.7949, 0.6882], ["N", 0.2816, 0.3469, 0.0562], ["N", 0.6827, 0.9189, 0.1321], ["B", 0.0304, 0.2283, 0.3064], ["N", 0.0229, 0.6652, 0.5314], ["O", 0.8012, 0.7522, 0.0657], ["La", 0.1511, 0.1917, 0.5204], ["N", 0.9406, 0.4473, 0.647], ["O", 0.1922, 0.7324, 0.9044], ["O", 0.5195, 0.7439, 0.2104], ["N", 0.8034, 0.0178, 0.5404], ["N", 0.2293, 0.9066, 0.569], ["N", 0.5322, 0.709, 0.773], ["B", 0.771, 0.4306, 0.1337], ["N", 0.7359, 0.3315, 0.4732], ["N", 0.028, 0.0032, 0.5923], ["O", 0.4359, 0.8664, 0.9695], ["O", 0.6409, 0.1791, 0.0322], ["O", 0.3935, 0.0933, 0.0957], ["B", 0.9756, 0.7464, 0.4467], ["B", 0.1325, 0.9485, 0.6402], ["B", 0.4067, 0.1812, 0.4817], ["La", 0.5847, 0.5322, 0.5162], ["N", 0.6454, 0.4106, 0.1442], ["O", 0.8038, 0.2937, 0.7453], ["B", 0.5722, 0.4515, 0.2349], ["La", 0.2453, 0.6895, 0.4661], ["O", 0.2844, 0.6754, 0.0824], ["B", 0.7917, 0.9255, 0.4506], ["O", 0.3099, 0.4885, 0.4701], ["B", 0.8671, 0.3744, 0.6955], ["O", 0.1595, 0.9525, 0.1189], ["O", 0.5362, 0.9868, 0.2714], ["O", 0.8738, 0.9044, 0.801], ["B", 0.2128, 0.6477, 0.9851], ["La", 0.023, 0.9752, 0.2819], ["O", 0.3125, 0.0779, 0.8493], ["B", 0.7624, 0.9454, 0.8267], ["O", 0.324, 0.8734, 0.3804], ["N", 0.7168, 0.9047, 0.3538], ["La", 0.1103, 0.5699, 0.7286], ["O", 0.7467, 0.2019, 0.2846], ["O", 0.1595, 0.1742, 0.7469], ["O", 0.48, 0.6911, 0.4153], ["O", 0.0827, 0.3338, 0.3542], ["La", 0.9387, 0.566, 0.0141], ["O", 0.0404, 0.7123, 0.1138], ["O", 0.512, 0.9054, 0.683], ["O", 0.4853, 0.3834, 0.2834], ["B", 0.4858, 0.6564, 0.2913], ["La", 0.8338, 0.6996, 0.6609], ["B", 0.2705, 0.6329, 0.1968], ["N", 0.1477, 0.9572, 0.7699], ["N", 0.1689, 0.5292, 0.962], ["O", 0.6422, 0.7692, 0.5954], ["La", 0.5224, 0.8995, 0.4645], ["O", 0.0008, 0.096, 0.9497], ["O", 0.8951, 0.9392, 0.105], ["La", 0.6604, 0.169, 0.6185]]}, "structure_after_r2scan": {"lattice_angstrom": [[11.463, 0.021, -0.09], [0.021, 11.298, -0.355], [-0.09, -0.355, 11.414]], "sites_fractional": [["O", 0.2638, 0.6634, 0.663], ["La", 0.3284, 0.8231, 0.7827], ["O", 0.5862, 0.5412, 0.8858], ["La", 0.5896, 0.7291, 0.0006], ["O", 0.4421, 0.4176, 0.6259], ["O", 0.768, 0.6053, 0.4621], ["B", 0.7966, 0.8559, 0.1079], ["B", 0.2302, 0.9447, 0.4464], ["La", 0.7329, 0.6821, 0.2781], ["B", 0.9191, 0.9701, 0.5534], ["B", 0.6008, 0.599, 0.7838], ["B", 0.3331, 0.4365, 0.578], ["B", 0.6425, 0.9216, 0.2695], ["N", 0.1483, 0.6011, 0.2616], ["O", 0.5487, 0.2199, 0.797], ["O", 0.6886, 0.5609, 0.7082], ["B", 0.2321, 0.4307, 0.9686], ["N", 0.1296, 0.2782, 0.1755], ["O", 0.3695, 0.2315, 0.376], ["La", 0.3576, 0.8934, 0.1572], ["O", 0.955, 0.6539, 0.8365], ["O", 0.3391, 0.17, 0.5701], ["La", 0.359, 0.2798, 0.7641], ["B", 0.7288, 0.2902, 0.3897], ["O", 0.7399, 0.0673, 0.8142], ["O", 0.2355, 0.3966, 0.6357], ["N", 0.8344, 0.378, 0.0416], ["La", 0.8563, 0.1732, 0.1031], ["O", 0.3509, 0.6035, 0.2721], ["La", 0.948, 0.1109, 0.776], ["La", 0.2017, 0.1496, 0.033], ["B", 0.0522, 0.6815, 0.2398], ["O", 0.5203, 0.1301, 0.4775], ["La", 0.2771, 0.3898, 0.2802], ["O", 0.8571, 0.506, 0.2229], ["O", 0.9833, 0.1545, 0.2715], ["N", 0.9791, 0.7371, 0.3305], ["O", 0.1725, 0.0378, 0.3992], ["B", 0.2118, 0.0634, 0.7854], ["La", 0.9297, 0.4837, 0.4294], ["La", 0.5357, 0.0435, 0.9173], ["N", 0.8922, 0.8492, 0.5011], ["La", 0.6461, 0.355, 0.9458], ["La", 0.5311, 0.1738, 0.2301], ["O", 0.551, 0.5422, 0.3089], ["La", 0.0249, 0.8639, 0.9512], ["O", 0.6849, 0.8853, 0.8906], ["B", 0.5648, 0.798, 0.6981], ["N", 0.2978, 0.3364, 0.965], ["N", 0.689, 0.8872, 0.1596], ["B", 0.0628, 0.2491, 0.2714], ["N", 0.0143, 0.6623, 0.54], ["O", 0.8073, 0.7375, 0.0625], ["La", 0.1367, 0.2055, 0.5346], ["N", 0.9761, 0.3973, 0.6288], ["O", 0.1945, 0.7343, 0.9164], ["O", 0.5126, 0.7187, 0.2072], ["N", 0.8053, 0.0297, 0.5413], ["N", 0.2191, 0.9063, 0.5634], ["N", 0.5335, 0.7055, 0.7722], ["B", 0.7822, 0.4472, 0.1389], ["N", 0.7156, 0.3465, 0.4924], ["N", 0.0257, 0.0171, 0.5965], ["O", 0.4399, 0.8605, 0.9734], ["O", 0.6452, 0.1744, 0.0512], ["O", 0.3964, 0.0874, 0.0986], ["B", 0.9682, 0.7453, 0.4578], ["B", 0.1272, 0.9516, 0.6384], ["B", 0.4088, 0.1797, 0.4752], ["La", 0.5816, 0.5426, 0.5263], ["N", 0.66, 0.4804, 0.1352], ["O", 0.8146, 0.3016, 0.7483], ["B", 0.5638, 0.4624, 0.2085], ["La", 0.2389, 0.6884, 0.4663], ["O", 0.2727, 0.6729, 0.0961], ["B", 0.7847, 0.9215, 0.4645], ["O", 0.3194, 0.4867, 0.4728], ["B", 0.8878, 0.3578, 0.6861], ["O", 0.1579, 0.9534, 0.1117], ["O", 0.5278, 0.9669, 0.2776], ["O", 0.8721, 0.9048, 0.8014], ["B", 0.2085, 0.6474, 0.9916], ["La", 0.0303, 0.9453, 0.2669], ["O", 0.3217, 0.0664, 0.8371], ["B", 0.7638, 0.9505, 0.8359], ["O", 0.3006, 0.8747, 0.37], ["N", 0.6977, 0.8908, 0.3792], ["La", 0.11, 0.5626, 0.7236], ["O", 0.7364, 0.2369, 0.287], ["O", 0.1638, 0.1719, 0.7559], ["O", 0.4726, 0.7029, 0.4186], ["O", 0.0766, 0.3202, 0.3793], ["La", 0.9458, 0.5618, 0.0143], ["O", 0.0374, 0.723, 0.1282], ["O", 0.5038, 0.9065, 0.703], ["O", 0.4814, 0.3761, 0.1921], ["B", 0.4716, 0.6503, 0.2978], ["La", 0.8314, 0.7144, 0.6682], ["B", 0.2535, 0.6267, 0.2045], ["N", 0.1435, 0.9553, 0.7693], ["N", 0.1643, 0.5296, 0.959], ["O", 0.6397, 0.7821, 0.6053], ["La", 0.506, 0.9028, 0.4794], ["O", 0.999, 0.0983, 0.9643], ["O", 0.8876, 0.9366, 0.1031], ["La", 0.6667, 0.1813, 0.6251]]}, "run_times": ["r²SCAN and HSE06 on the channel's crystal in our DFT code (4 atoms): 11 s on 16 vCPUs (Intel Xeon).", "melt, quench and vibrations of the glass with PET-MAD, 6 runs (106 atoms): 2,447 to 2,637 s each on 4 vCPUs (AMD EPYC).", "r²SCAN relaxation of the glass in our DFT code, 6 runs (106 atoms): 281 to 1,489 s each on 16 vCPUs (AMD EPYC, Intel Xeon).", "levels of the glass in our DFT code, once with HSE06 and twice with dielectric-dependent PBE0, 6 runs (106 atoms): 204 to 820 s each on 16 vCPUs (AMD EPYC, Intel Xeon).", "melt and quench of the insulator on the channel with PET-MAD, 10 runs (291 atoms): 855 to 1,903 s each on 16 vCPUs (AMD EPYC, Intel Xeon).", "r²SCAN relaxation of the stack in our DFT code, 10 runs (381 atoms): 616 to 1,017 s each on 16 vCPUs (AMD EPYC, Intel Xeon)."]}